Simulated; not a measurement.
{"formula": "C", "space_group": "Fd-3m", "property": "a dopant's or impurity's charge states, levels and formation energy", "of": {"defect": "Bi on C's site"}, "series": ["Guests on C's site in C (Fd-3m)", "Bi on C's site in different crystals"], "results": {"r²SCAN": {"method": {"name": "r²SCAN supercell at one k-point, searched from several starting structures in PBEsol, corrected for its size, and set against HSE06's band edges, with the energies of the states that are stable or nearly so from a larger supercell of 280 atoms", "program": "VASP 6.6.1 for the supercells and the alignment of the band edges, and our DFT code for the host's permittivities, gap in HSE06 and competing phases, with our own scripts for the search, the relaxations and the size correction", "known_error": "As it's run here, 16 levels of single donors were 0.12 eV from measured ones on average, or 39% of their mean depth. It gave no value for 4 more, which may be the harder ones. The tests of the method as it's run here weren't blind: the calculation, and our rules for which values count, were refined after results on those cases had been seen, though nothing was fitted to them. With earlier builds and no larger supercell, a blind test missed our pass mark on 20 donors, whose depths were 0.15 eV from measured ones on average (75% of the mean depth). Formation energies were checked only for 8 interstitial 3d metals in Si, and were 0.43 eV (16%) from measured ones on average, and mostly too low.", "formation_energies": "They are VASP's, all lowered by 0.43 eV, which is our DFT code's difference from it on single points at a charge of +1, each with its own elements. That is because VASP's PAW files here are lighter. At a charge of −1 the shifted energy still lies about 0.11 eV below our DFT code's. The codes' difference can change with the guest's valence and bonds, so at another charge most of that shift may not apply."}, "values": {"host_band_gap_in_HSE06_eV": 5.3, "stable_charges": [1, 0, -1], "transition_levels": [{"charges": "+1/0", "above_valence_band_eV": 4.38, "below_conduction_band_eV": 0.92}, {"charges": "0/-1", "above_valence_band_eV": 5.16, "below_conduction_band_eV": 0.14}], "formation_energy_with_fermi_level_at_valence_band_top_eV": {"+1": 16.37, "0": 20.75, "-1": 25.91}, "formation_energy_with_fermi_level_in_mid_gap_eV": 19.02, "growth_for_these_energies": {"favours_the_defect": "most", "chemical_potentials_from_elements_at_0_K_eV": {"Bi": 0.0, "C": 0.12}, "in_equilibrium_with": ["elemental Bi"]}, "unpaired_electrons": {"+1": 0, "0": 1, "-1": 0}}, "bader_charges": {"method": "Bader's partition of r²SCAN's density in our DFT code, on VASP's structures and spins, in units of e. They are usually much smaller than formal charges.", "by_the_cell's_charge": {"+1": {"guest": 1.69, "atom_that_it_replaces": 0.0, "nearest_neighbours": [{"element": "C", "count": 4, "mean_charge": -0.37, "in_the_perfect_crystal": 0.0}]}, "0": {"guest": 1.53, "atom_that_it_replaces": 0.0, "nearest_neighbours": [{"element": "C", "count": 4, "mean_charge": -0.36, "in_the_perfect_crystal": 0.0}]}, "−1": {"guest": 1.4, "atom_that_it_replaces": 0.0, "nearest_neighbours": [{"element": "C", "count": 4, "mean_charge": -0.35, "in_the_perfect_crystal": 0.0}]}}}, "second_code": {"method": "Our DFT code repeated the stable states in r²SCAN as single points on VASP's structures and spins, with its own PAW files and its own energies of the elements. It then searched each for a lower electronic state, with the spin free and the atoms held. The structures, the band edges, any change in a larger supercell and any hydrogen-like estimate are taken from the first calculation, so those aren't checked.", "levels_above_valence_band": {"(+1/0)": {"VASP_eV": 4.38, "dft_eV": 4.44, "difference_as_percent_of_the_gap": 1.1}, "(0/−1)": {"VASP_eV": 5.16, "dft_eV": 5.21, "difference_as_percent_of_the_gap": 1.0}}, "formation_energy_from_the_elements_in_mid_gap": {"dft_eV": 18.91, "difference_as_percent": -2.2}, "search_by_charge": {"+1": "It found no state more than 0.05 eV lower.", "0": "It found no state more than 0.05 eV lower.", "−1": "It found no state more than 0.05 eV lower."}}, "g0w0": {"method": "Our DFT code ran G₀W₀ from r²SCAN, without spin–orbit coupling, on the host's own cell, with a k-mesh of 6×6×6, and on the defect's closed shells, with the supercell's 128 sites and one k-point. A closed shell's quasiparticle gives the level with the atoms held, and our own code corrects that for the cell's size, taking its charge as a point. VASP's energy of the relaxation that follows is added where an electron leaves, and subtracted where one arrives. A level that takes several electrons at once is the mean of its steps. These levels weren't converged in the cell's size or checked against measurements, and a d or f level can depend strongly on the functional from which G₀W₀ starts.", "host's_gap_eV": 5.78, "levels": {"(+1/0)": {"r²SCAN's_level_as_percent_of_HSE06's_gap": 83, "G₀W₀'s_level_above_its_valence_band_eV": 4.76, "as_percent_of_its_gap": 82, "steps": [{"from_charge": 1, "to_charge": 0, "G₀W₀'s_level_with_the_atoms_held_eV": 5.14, "r²SCAN's_relaxation_energy_eV": 0.21, "change_in_a_larger_supercell_eV": -0.17}]}, "(0/−1)": {"r²SCAN's_level_as_percent_of_HSE06's_gap": 97, "G₀W₀'s_level_above_its_valence_band_eV": 5.79, "as_percent_of_its_gap": 100, "steps": [{"from_charge": -1, "to_charge": 0, "G₀W₀'s_level_with_the_atoms_held_eV": 5.85, "r²SCAN's_relaxation_energy_eV": 0.16, "change_in_a_larger_supercell_eV": -0.23}]}}}}, "HSE06": {"method": {"name": "HSE06 supercell at one k-point, with the atoms relaxed from where r²SCAN left them after a search in PBEsol, and corrected for its size, with r²SCAN's changes of energy in a larger supercell of 280 atoms", "program": "Our DFT code, after the semilocal runs in VASP 6.6.1, with our own scripts for the search, the relaxations and the size correction", "known_error": "As it's run here, 19 levels of single donors were 0.10 eV from measured ones on average, or 32% of their mean depth. It gave no value for 1 more, which may be the harder ones. The tests of the method as it's run here weren't blind: the calculation, and our rules for which values count, were refined after results on those cases had been seen, though nothing was fitted to them. With an earlier build of VASP, no larger supercell and the atoms held, a blind test missed our pass mark on 20 donors, whose depths were 0.13 eV from measured ones on average (59% of the mean depth)."}, "values": {"host_band_gap_eV": 5.3, "stable_charges": [1, 0, -1], "transition_levels": [{"charges": "+1/0", "above_valence_band_eV": 4.57, "below_conduction_band_eV": 0.73}, {"charges": "0/-1", "above_valence_band_eV": 5.29, "below_conduction_band_eV": 0.01}], "capture_of_a_carrier": {"charge_before": 0, "captures": "hole", "zero_phonon_line_eV": 4.57, "relaxation_energy_eV": 0.3, "mean_phonon_energy_meV": 131, "huang_rhys_factor": 2.3, "classical_barrier_to_nonradiative_capture_eV": 15.1, "emission_peak_if_radiative_eV": 4.27, "emission_width_at_300_K_eV": 0.47}}}, "DD-RSH-CAM": {"method": {"name": "DD-RSH-CAM supercell at one k-point, with the atoms relaxed from where r²SCAN left them after a search in PBEsol, and corrected for its size, with r²SCAN's changes of energy in a larger supercell of 280 atoms", "program": "Our DFT code, after the semilocal runs in VASP 6.6.1, with our own scripts for the search, the relaxations and the size correction", "known_error": "As it's run here, 20 levels of single donors were 0.15 eV from measured ones on average, or 50% of their mean depth, and mostly too deep. The tests of the method as it's run here weren't blind: the calculation, and our rules for which values count, were refined after results on those cases had been seen, though nothing was fitted to them. With an earlier build of VASP, no larger supercell and the atoms held, a blind test missed our pass mark on 17 donors, whose depths were 0.19 eV from measured ones on average (79% of the mean depth)."}, "values": {"host_band_gap_eV": 5.56, "stable_charges": [1, 0, -1], "transition_levels": [{"charges": "+1/0", "above_valence_band_eV": 4.74, "below_conduction_band_eV": 0.82}, {"charges": "0/-1", "above_valence_band_eV": 5.44, "below_conduction_band_eV": 0.12}], "capture_of_a_carrier": {"charge_before": 0, "captures": "hole", "zero_phonon_line_eV": 4.74, "relaxation_energy_eV": 0.31, "mean_phonon_energy_meV": 132, "huang_rhys_factor": 2.4, "classical_barrier_to_nonradiative_capture_eV": 15.63, "emission_peak_if_radiative_eV": 4.43, "emission_width_at_300_K_eV": 0.48}}}}, "formation_energy_from_the_elements_in_mid_gap": {"about": "The guest comes from its element at 0 K, and any atom that it replaces returns to its own, so no compound limits their chemical potentials. The Fermi level is in the middle of HSE06's gap, and each method has its own lowest charge there. The elements have r²SCAN's structures and magnetic orders in each method, but for weak moments and moves worth under 0.05 eV, and any change that r²SCAN found in a larger supercell is added in each. Unless it's noted otherwise, the r²SCAN and rev-vdW-DF2 values are VASP's, shifted by our DFT code's difference from it on single points in r²SCAN. The HSE06 value comes from the same code and supercells as its levels, with no dispersion forces. The rev-vdW-DF2 value comes from single points in VASP on r²SCAN's structures and spins, at each charge within 0.5 eV of the lowest in r²SCAN. HSE06's and rev-vdW-DF2's formation energies haven't been checked against measurements. The shift of VASP's values is 0.43 eV downwards.", "r²SCAN": {"program": "VASP, shifted towards our DFT code", "charge": 1, "energy_eV": 18.91}, "HSE06": {"program": "our DFT code", "charge": 1, "energy_eV": 18.48, "by_charge_with_fermi_level_at_valence_band_top_eV": {"+1": 15.84, "0": 20.41, "−1": 25.7}}, "rev-vdW-DF2": {"program": "VASP, shifted towards our DFT code", "charge": 1, "energy_eV": 18.67}, "agreement": {"on_the_sign": "they agree", "spread_eV": 0.43, "spread_as_percent_of_the_mean_size": 2}}, "explaining_quantities": {"about": "These are for the first supercell, and the charges that came out stable, except those whose energy is only an estimate. Each functional relaxes from the last one's structure, and stops once it's predicted to gain under 8 meV more (16 in r²SCAN, after its first step), so distances may be a few hundredths of an Å off its own minimum, or still the last one's. One k-point can split bonds that should be equal, by as much as 6% for a soft centre in a narrow gap, and so a splitting of that size doesn't show a real distortion. A guest's move off its site may be false too. Orbitals are Kohn–Sham ones at the supercell's one k-point, which misses the band edges, and count from that functional's own valence-band top with no correction for the cell's charge, so they aren't transition levels. The nearest atoms needn't all be bonded.", "host_band_edges_on_r²SCAN's_structure_with_the_mean_potentials_aligned": {"r²SCAN": {"valence_band_top_eV": 0.0, "conduction_band_bottom_eV": 4.33}, "HSE06": {"valence_band_top_eV": -0.6, "conduction_band_bottom_eV": 4.7}}, "host_static_permittivity_in_r²SCAN_principal_values": [5.8, 5.8, 5.8], "r²SCAN": {"moments_and_shares": "within VASP's atomic spheres", "nearest_atoms_of_the_replaced_atom_Å": {"C": [1.54, 1.54, 1.54, 1.54]}, "by_charge": {"+1": {"nearest_atoms_Å": {"C": [1.92, 1.92, 1.92, 1.92]}, "guest_off_its_site_Å": 0.01, "largest_move_of_a_host_atom_Å": 0.38, "the_cell's_moment_μB": 0, "highest_filled_orbital": {"eV": -0.17, "percent_on_the_guest": 8}, "lowest_empty_orbital": {"eV": 4.38, "percent_on_the_guest": 20}}, "0": {"nearest_atoms_Å": {"C": [1.95, 1.95, 1.95, 1.95]}, "guest_off_its_site_Å": 0.03, "largest_move_of_a_host_atom_Å": 0.43, "the_cell's_moment_μB": 1, "moment_on_the_guest_μB": 0.06, "highest_filled_orbital": {"eV": 4.21, "percent_on_the_guest": 22}, "lowest_empty_orbital": {"eV": 4.67, "percent_on_the_guest": 17}}, "-1": {"nearest_atoms_Å": {"C": [1.98, 1.98, 2.0, 2.01]}, "guest_off_its_site_Å": 0.08, "largest_move_of_a_host_atom_Å": 0.51, "the_cell's_moment_μB": 0, "highest_filled_orbital": {"eV": 4.38, "percent_on_the_guest": 21}, "lowest_empty_orbital": {"eV": 4.89, "percent_on_the_guest": 6}}}}, "HSE06": {"moments_and_shares": "Hirshfeld's and Voronoi's, in our DFT code", "nearest_atoms_of_the_replaced_atom_Å": {"C": [1.54, 1.54, 1.54, 1.54]}, "by_charge": {"+1": {"nearest_atoms_Å": {"C": [1.91, 1.91, 1.91, 1.91]}, "guest_off_its_site_Å": 0.01, "largest_move_of_a_host_atom_Å": 0.37, "the_cell's_moment_μB": 0, "highest_filled_orbital": {"eV": -0.2, "percent_on_the_guest": 3}, "lowest_empty_orbital": {"eV": 5.42, "percent_on_the_guest": 14}}, "0": {"nearest_atoms_Å": {"C": [1.95, 1.95, 1.95, 1.96]}, "guest_off_its_site_Å": 0.05, "largest_move_of_a_host_atom_Å": 0.44, "the_cell's_moment_μB": 1, "moment_on_the_guest_μB": 0.16, "highest_filled_orbital": {"eV": 4.64, "percent_on_the_guest": 16}, "lowest_empty_orbital": {"eV": 5.59, "percent_on_the_guest": 11}}, "-1": {"nearest_atoms_Å": {"C": [1.98, 1.98, 2.0, 2.0]}, "guest_off_its_site_Å": 0.12, "largest_move_of_a_host_atom_Å": 0.53, "the_cell's_moment_μB": 0, "highest_filled_orbital": {"eV": 4.78, "percent_on_the_guest": 14}, "lowest_empty_orbital": {"eV": 5.87, "percent_on_the_guest": 2}}}}, "DD-RSH-CAM": {"moments_and_shares": "Hirshfeld's and Voronoi's, in our DFT code", "nearest_atoms_of_the_replaced_atom_Å": {"C": [1.54, 1.54, 1.54, 1.54]}, "by_charge": {"+1": {"nearest_atoms_Å": {"C": [1.91, 1.91, 1.91, 1.91]}, "guest_off_its_site_Å": 0.01, "largest_move_of_a_host_atom_Å": 0.38, "the_cell's_moment_μB": 0, "highest_filled_orbital": {"eV": -0.21, "percent_on_the_guest": 3}, "lowest_empty_orbital": {"eV": 5.76, "percent_on_the_guest": 12}}, "0": {"nearest_atoms_Å": {"C": [1.95, 1.95, 1.96, 1.96]}, "guest_off_its_site_Å": 0.05, "largest_move_of_a_host_atom_Å": 0.44, "the_cell's_moment_μB": 1, "moment_on_the_guest_μB": 0.15, "highest_filled_orbital": {"eV": 4.61, "percent_on_the_guest": 15}, "lowest_empty_orbital": {"eV": 5.89, "percent_on_the_guest": 10}}, "-1": {"nearest_atoms_Å": {"C": [1.97, 1.97, 2.0, 2.0]}, "guest_off_its_site_Å": 0.12, "largest_move_of_a_host_atom_Å": 0.53, "the_cell's_moment_μB": 0, "highest_filled_orbital": {"eV": 4.75, "percent_on_the_guest": 13}, "lowest_empty_orbital": {"eV": 6.15, "percent_on_the_guest": 2}}}}}, "structure": {"host": {"relaxed_in": "r²SCAN", "relaxed_by": "our DFT code", "origin_choice": 2, "cell": {"a": 3.56}, "sites": [["C", "8a", 0.125, 0.125, 0.125]], "starting_structure": "a measured one from the Crystallography Open Database"}, "defect_in_r²SCAN": {"supercell_vectors_Å": [[7.119, -7.119, 0.0], [7.119, 0.0, 7.119], [0.0, -7.119, 7.119]], "the_16_nearest_atoms_from_the_guest_by_charge_Å": {"+1": [["C", -1.12, 1.1, 1.1], ["C", -1.12, -1.1, -1.11], ["C", 1.1, -1.11, 1.11], ["C", 1.1, 1.11, -1.11], ["C", 1.84, -0.03, 1.84], ["C", 1.84, -1.84, 0.03], ["C", 1.84, 1.84, -0.03], ["C", 1.83, 0.03, -1.84], ["C", 0.02, -1.84, 1.84], ["C", -0.03, 1.84, 1.84], ["C", 0.02, 1.84, -1.84], ["C", -0.03, -1.84, -1.84], ["C", -1.85, 0.02, 1.84], ["C", -1.85, -1.84, -0.02], ["C", -1.85, -0.02, -1.84], ["C", -1.85, 1.84, 0.02]], "0": [["C", 1.15, 1.11, -1.11], ["C", 1.15, -1.11, 1.11], ["C", -1.1, 1.14, 1.14], ["C", -1.1, -1.14, -1.14], ["C", -1.81, -0.03, -1.84], ["C", -1.81, 0.03, 1.84], ["C", -1.81, -1.84, -0.03], ["C", -1.81, 1.84, 0.03], ["C", 0.06, -1.84, 1.83], ["C", 0.06, 1.83, -1.84], ["C", 0.0, 1.85, 1.85], ["C", 0.0, -1.85, -1.85], ["C", 1.87, -0.03, 1.84], ["C", 1.87, 1.84, -0.03], ["C", 1.87, 0.03, -1.84], ["C", 1.87, -1.84, 0.03]], "-1": [["C", 1.21, -1.11, 1.11], ["C", 1.2, 1.11, -1.11], ["C", -1.08, -1.18, -1.19], ["C", -1.09, 1.2, 1.19], ["C", -1.77, -1.85, -0.05], ["C", -1.77, 0.05, 1.84], ["C", -1.76, -0.04, -1.85], ["C", -1.77, 1.85, 0.04], ["C", 0.11, -1.82, 1.82], ["C", 0.11, 1.83, -1.83], ["C", 0.04, -1.85, -1.86], ["C", 0.04, 1.86, 1.85], ["C", 1.91, -0.03, 1.83], ["C", 1.91, -1.83, 0.03], ["C", 1.91, 1.83, -0.03], ["C", 1.91, 0.03, -1.83]]}}}, "notes": {"on all the methods": ["Charges from +1 to −1 were calculated, in a supercell of 128 atoms whose images lie 10.1 Å apart. There, at one mean-value k-point, away from Γ, VASP relaxed 37 defect structures with PBEsol, and then, with r²SCAN, the best at each charge that the defect held. A relaxation stops, often at its first step in the second functional, once it is predicted to gain under 4 meV more in the first or 8 meV in the second (16 after its first step), and that gain is counted. One that runs out of steps may have up to 50 meV left. The size correction (after Kumagai and Oba) uses a static permittivity of 5.8. Of the structures in PBEsol, 28 began from random distortions, at charges of +1, 0 and −1. Where PBEsol left other forms near the best there, the lowest few were relaxed in r²SCAN too. That stage found no clearly lower state that is counted.", "Spin–orbit coupling is left out, and could move a level in the 6p shell of Bi by half an eV or more, though hardly one in its 6s shell.", "At a charge of +1, 0 and −1 the larger supercell changed the energy by far more than is usual, so the two cells may have relaxed to different structures, and the energies and levels there are less sure.", "Only the nearest neighbours are listed, so longer bonds may be left out.", "Every value leaves out spin–orbit coupling, which in r²SCAN hardly changes the host's gap.", "The host was relaxed with its symmetry kept. On a coarser k-mesh that both codes took, VASP's gap with the supercell's PAW files differs from our DFT code's in HSE06 by −0.018 eV (−0.3%), and in DD-RSH-CAM by −0.009 eV (−0.2%).", "DD-RSH-CAM's share of exact exchange comes from the electronic permittivity in r²SCAN, and wasn't made self-consistent. Fitted to the screening in the random-phase approximation on r²SCAN's bands, its inverse range is 1.68 Å⁻¹.", "The search can still miss a lower structure. In 91 settled defects of a random sample, twelve further random starting structures at each charge that they held lowered the least energy at some Fermi level by over 0.1 eV in 11, in r²SCAN's first supercell. The median of those falls was 0.4 eV (17% of the gap), and the largest 1.9 eV. Counting unstable charges too, 27 of 424 states fell by over 0.1 eV. This record's values include no such further random structures.", "To scale any error here, 0.1 eV is 1.9% of this crystal's gap in HSE06. The tests and other runs of ours that the methods' notes cite mostly used earlier builds of the programs."], "on r²SCAN": ["Aligned by the mean electrostatic potential, HSE06's valence-band top lies 0.60 eV below r²SCAN's, and its conduction-band bottom 0.38 eV above r²SCAN's, whose gap is 4.33 eV with the supercell's settings. Unless it is said below, a deep level stays put while those edges move, so its depth changes by that edge's shift.", "With r²SCAN, VASP also relaxed the states that are stable or nearly so in a larger supercell, of 280 atoms whose images lie 12.8 Å apart, and corrected them likewise. That changed their energies by −0.53 eV at +1, −0.70 eV at 0 and −0.93 eV at −1. The results include those changes, while the structures and the relaxation that follows a capture are the first cell's. Any other charge takes the change of the nearest one that was repeated. Counting from the valence-band top, the first cell alone gave (+1/0) at 4.55 eV. A still larger cell might move (+1/0), (0/−1) and the formation energy by up to as much again, either way.", "At a charge of +1, it has 4 C at 1.92 Å, where C had 4 C at 1.54 Å. At a charge of 0, with one unpaired electron and 76% of the atoms' spin on four C and one Bi, it has 4 C at 1.95 Å, where C had 4 C at 1.54 Å. At a charge of −1, it has 4 C at 1.98 to 2.01 Å, where C had 4 C at 1.54 Å.", "That makes the band 0.39 eV wide at half its height in the cold, and 0.39 eV at 300 K. The two states' parabolas cross 21.3 eV up, which is the classical barrier to capture without light. Any error in HSE06's gap passes into these energies. Stiff modes rule the phonons' mean energy, so the Huang–Rhys factor is a lower bound. In our tests of an earlier version of this method in GaN, emission peaks were 0.15 to 0.9 eV too low, or 4 to 26% of its gap.", "The supercell's shape and volume were held, and the strain around this Bi reaches its images, so the formation energies may be too high or too low.", "The level (0/−1) lies inside r²SCAN's own conduction band, and would leave the gap if it moved with that edge to HSE06's. HSE06 often makes so wide a gap too narrow, by a few tenths of an eV or, in the widest, by over 2 eV, so levels may lie further from one edge or both than is given, and one just inside the true gap may be missed. The edges' error also passes into the formation energies of charged states, and of those with a shallow or localised carrier.", "The chemical potentials rest on energies at 0 K in r²SCAN, by our DFT code, of the elements, the host and any competing phases, each relaxed within its symmetry and searched for lower magnetic states in small cells. Those phases were picked from lists of known and predicted crystals by earlier calculations and learned potentials' estimates, so one may have been missed. Unmeasured cells that seem to be only the host with a little of the guest weren't counted.", "Carbon's chemical potential is diamond's own, counted from graphite."], "on HSE06": ["Our DFT code then relaxed the perfect cell and three of the defect's structures in HSE06, on the same lattice. The perfect cell's atoms hardly moved. The valence-band top is the perfect cell's highest level, moved by HSE06's step from its k-point to the true top, and the gap of 5.3 eV is HSE06's by our DFT code.", "At each structure's end our DFT code searched for a lower electronic state, with the net spin free. The atoms were held in that search, so it can miss a state that is lower only once they have moved. For the states that count it found none more than 0.03 eV lower.", "With r²SCAN, VASP also relaxed the states that are stable or nearly so in a larger supercell, of 280 atoms whose images lie 12.8 Å apart, and corrected them likewise. That changed their energies by −0.53 eV at +1, −0.70 eV at 0 and −0.93 eV at −1. HSE06 wasn't run in that cell, and its energies at those charges are given the same changes. A still larger cell might move a level by up to as much again, either way. Any other charge takes the change of the nearest one that was repeated.", "As the Fermi level rises through the gap, the defect's charge goes from +1 to 0, then −1. (+1/0) lies 4.57 eV above the valence-band top and 0.73 eV below the conduction-band bottom. (0/−1) lies 5.29 eV above the valence-band top and 0.01 eV below the conduction-band bottom.", "At a charge of +1, it has 4 C at 1.91 Å, where C had 4 C at 1.54 Å. At a charge of 0, with one unpaired electron and 40% of the atoms' spin on one Bi and two C, it has 4 C at 1.95 Å, where C had 4 C at 1.54 Å. At a charge of −1, it has 4 C at 1.98 to 2.00 Å, where C had 4 C at 1.54 Å.", "The defect's own relaxation in HSE06 gained 0.01 eV at +1, 0.01 eV at 0 and 0.03 eV at −1.", "At a charge of 0 the defect can capture a hole from the valence-band top, which frees 4.57 eV. The atoms then move, by 0.9 amu^½ Å in mass-weighted distance, and give 0.30 eV to phonons, so the emission peaks at 4.27 eV. By the forces that set off that motion, the phonons' mean energy is 131 meV, and so the Huang–Rhys factor is 2.3. That makes the band 0.47 eV wide at half its height in the cold, and 0.47 eV at 300 K. The two states' parabolas cross 15.1 eV up, which is the classical barrier to capture without light. Any error in HSE06's gap passes into these energies. Stiff modes rule the phonons' mean energy, so the Huang–Rhys factor is a lower bound. This hybrid's light, as it's calculated here, wasn't checked against measurement.", "The level (0/−1) lies so near the conduction-band bottom that the charge −1 may not be stable. HSE06 often makes so wide a gap too narrow, by a few tenths of an eV or, in the widest, by over 2 eV, so levels may lie further from one edge or both than is given, and one just inside the true gap may be missed."], "on DD-RSH-CAM": ["Our DFT code then relaxed the perfect cell and three of the defect's structures in DD-RSH-CAM, on the same lattice. The perfect cell's atoms hardly moved. The valence-band top is the perfect cell's highest level, moved by DD-RSH-CAM's step from its k-point to the true top, and the gap of 5.6 eV is DD-RSH-CAM's by our DFT code. DD-RSH-CAM's share of exact exchange falls from 100% at short range to 17% at long range, which is the inverse of the crystal's electronic permittivity, and is half way between at 0.3 Å.", "At each structure's end our DFT code searched for a lower electronic state, with the net spin free. The atoms were held in that search, so it can miss a state that is lower only once they have moved. For the states that count it found none more than 0.03 eV lower.", "With r²SCAN, VASP also relaxed the states that are stable or nearly so in a larger supercell, of 280 atoms whose images lie 12.8 Å apart, and corrected them likewise. That changed their energies by −0.53 eV at +1, −0.70 eV at 0 and −0.93 eV at −1. DD-RSH-CAM wasn't run in that cell, and its energies at those charges are given the same changes. A still larger cell might move a level by up to as much again, either way. Any other charge takes the change of the nearest one that was repeated.", "As the Fermi level rises through the gap, the defect's charge goes from +1 to 0, then −1. (+1/0) lies 4.74 eV above the valence-band top and 0.82 eV below the conduction-band bottom. (0/−1) lies 5.44 eV above the valence-band top and 0.12 eV below the conduction-band bottom.", "That puts (+1/0) 0.92 eV and (0/−1) 0.14 eV below HSE06's conduction-band bottom.", "At a charge of +1, it has 4 C at 1.91 Å, where C had 4 C at 1.54 Å. At a charge of 0, with one unpaired electron and 38% of the atoms' spin on one Bi and two C, it has 4 C at 1.95 Å, where C had 4 C at 1.54 Å. At a charge of −1, it has 4 C at 1.97 to 2.00 Å, where C had 4 C at 1.54 Å.", "The defect's own relaxation in DD-RSH-CAM gained 0.01 eV at +1, 0.01 eV at 0 and 0.03 eV at −1.", "At a charge of 0 the defect can capture a hole from the valence-band top, which frees 4.74 eV. The atoms then move, by 0.9 amu^½ Å in mass-weighted distance, and give 0.31 eV to phonons, so the emission peaks at 4.43 eV. By the forces that set off that motion, the phonons' mean energy is 132 meV, and so the Huang–Rhys factor is 2.4. That makes the band 0.48 eV wide at half its height in the cold, and 0.48 eV at 300 K. The two states' parabolas cross 15.6 eV up, which is the classical barrier to capture without light. Any error in DD-RSH-CAM's gap passes into these energies. Stiff modes rule the phonons' mean energy, so the Huang–Rhys factor is a lower bound. This hybrid's light, as it's calculated here, wasn't checked against measurement."]}, "run_times": ["HSE06 single point, with a search for lower states, in our DFT code (128 atoms): 159 s on 8 vCPUs (AMD EPYC).", "HSE06 relaxation, with a search for lower states, in our DFT code, 4 runs (128 atoms): 114 to 540 s each on 8 vCPUs (AMD EPYC, Intel Xeon).", "HSE06 band edges of the host in our DFT code (2 atoms): 4 s on 16 vCPUs (AMD EPYC).", "DD-RSH-CAM single point, with a search for lower states, in our DFT code (128 atoms): 202 s on 8 vCPUs (AMD EPYC).", "DD-RSH-CAM relaxation, with a search for lower states, in our DFT code, 4 runs (128 atoms): 118 to 731 s each on 8 vCPUs (AMD EPYC, Intel Xeon).", "DD-RSH-CAM band edges of the host in our DFT code (2 atoms): 6 s on 16 vCPUs (AMD EPYC).", "HSE06 single point, with a search for lower states, in our DFT code (128 atoms): 9 s on one H200.", "DD-RSH-CAM single point, with a search for lower states, in our DFT code (128 atoms): 10 s on one H200.", "HSE06 single point of a reference in our DFT code, 2 runs (2 to 4 atoms): 16 to 22 s each on 8 vCPUs (AMD EPYC).", "r²SCAN single point, with a search for lower states, in our DFT code, 4 runs (128 atoms): 28 to 107 s each on 8 vCPUs (AMD EPYC, Intel Xeon).", "r²SCAN single point of a reference in our DFT code, 2 runs (2 to 4 atoms): 3 to 4 s each on 8 vCPUs (AMD EPYC).", "G₀W₀ of the host in our DFT code (2 atoms): 8 s on 16 vCPUs (AMD EPYC).", "G₀W₀ of a doped supercell in our DFT code, 2 runs (128 atoms): 44 to 141 s each on 16 vCPUs (AMD EPYC, Intel Xeon)."]}